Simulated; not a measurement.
{"formula": "KCdP3O9", "space_group": "P-6c2", "property": "electric field gradients and quadrupole couplings", "method": {"name": "r²SCAN", "program": "dft", "known_error": "In our tests on 74 crystals, 83 quadrupole couplings of various elements lay typically 10% from the measured ones, and within 25% four times in five, though small ones can be far off."}, "notes": ["The gradients are for atoms at rest. Vzz is the tensor's principal value of largest size. A coupling is the size of eQVzz/h, for the isotope's tabulated quadrupole moment Q (Stone, IAEA, INDC(NDS)-0833, 2021). A site's number counts its element's sites in the structure's order.", "The remaining notes are on the crystal's structure and ground state.", "The gap in r²SCAN is typically 20 to 30% too narrow, by our tests."], "caution": "Some of these results are doubtful; see the notes after them.", "values": {"sites": {"K": {"Vzz_1e21_V_per_m2": 2.03, "asymmetry": 0.0, "Vzz_axis": "along c", "isotope": "39K", "quadrupole_coupling_size_MHz": 2.96, "highest_NQR_line_MHz": 1.48}, "Cd": {"Vzz_1e21_V_per_m2": -0.37, "asymmetry": 0.0}, "P": {"Vzz_1e21_V_per_m2": -7.59, "asymmetry": 0.89}, "O1": {"Vzz_1e21_V_per_m2": 13.9, "asymmetry": 0.45, "isotope": "17O", "quadrupole_coupling_size_MHz": 8.61, "highest_NQR_line_MHz": 2.49}, "O2": {"Vzz_1e21_V_per_m2": 8.87, "asymmetry": 0.41, "isotope": "17O", "quadrupole_coupling_size_MHz": 5.49, "highest_NQR_line_MHz": 1.6}}}, "structure": {"cell": {"a": 6.789, "c": 10.194}, "sites": [["K", "2a", 0, 0, 0], ["Cd", "2c", "1/3", "2/3", 0], ["P", "6k", 0.4367, 0.062, 0.25], ["O", "6k", 0.4382, 0.299, 0.25], ["O", "12l", 0.0556, 0.3864, 0.1245]], "relaxed_in": "r²SCAN", "starting_structure": "a calculated one from the Materials Project"}, "ground_state": {"method": "r²SCAN", "program": "dft", "energy_above_hull_meV_per_atom": 0, "magnetic_order": "none"}, "notes_on_the_results": {"notes": ["Where the asymmetry is near 1, Vzz's sign and axis say little."]}, "run_times": {"this_property": ["r²SCAN single point with electric field gradients (28 atoms, 144 k-points): 54 s on 4 vCPUs (Intel Xeon)."]}}